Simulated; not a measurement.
{"formula": "Dy2CoGa8", "space_group": "P4/mmm", "property": "orbital make-up of the electronic states", "method": {"name": "r²SCAN, with Löwdin's projections of the states", "program": "our DFT code", "known_error": "In our tests on 61 crystals, our DFT code and VASP agreed within 0.05 eV on a centre and 1 point on a share nine times in ten, but another choice of orbitals often changes a share by 10 to 60% of itself, and typically moves a centre by 0.1 eV, or by 0.3 for an early metal's d and 0.7 for a metal's p."}, "notes": ["Our DFT code projects the states on free atoms' orbitals, made orthogonal by Löwdin's method, and our own script averages over energy, so counts and shares are approximate.", "A shell's centre is the mean energy of the middle 80% of its filled states, over all its element's atoms, and its marks are the means around their 10% and 90% points. Its count includes its share of the bonds, so a formally empty shell has one too.", "Energies are from the Fermi level, and states are counted down to −12 eV, or −17 for Dy 5d, Ga 4s and Ga 4p. A shell may have gaps between its marks, so its centre is a mean and needn't be a level. Weight in a distant band can pull a mark far out, and the centre too.", "Densities of states are of both spins, and are converged to about 5%, except beside narrow peaks and in dips. Those at the Fermi level are averaged over about 0.1 eV, so beside a steep edge they take in its tail.", "The rest of the states lies in shells that aren't named, such as most elements' outer s, or in no orbital, as between the atoms. Most metals' empty p shells aren't projected on, so their neighbours' counts and shares take in part of that weight.", "The d shell of Dy is wide enough to take in part of the neighbours' states, so its weight in the filled states and at the Fermi level can be too high.", "The remaining notes are on the crystal's structure and ground state.", "Dy is calculated as trivalent, with its 4f electrons held in the core, so their moment and levels are left out. Its PAW file is pslibrary's, regenerated with an added f projector that was set by agreement with VASP.", "r²SCAN puts the magnetic metals Cr, Fe and Co too low in energy beside many of their compounds, so one that has been made can seem unstable, most of all where that element is among its competing phases."], "values": {"filled_shells": {"Dy 5d": {"electrons_per_atom": 2.6, "centre_eV": -2.95, "lower_mark_eV": -7.0, "upper_mark_eV": -0.7}, "Co 3d": {"electrons_per_atom": 8.0, "centre_eV": -1.82, "lower_mark_eV": -3.4, "upper_mark_eV": -0.8}, "Ga 4s": {"electrons_per_atom": 1.1, "centre_eV": -6.46, "lower_mark_eV": -9.6, "upper_mark_eV": -2.8}, "Ga 4p": {"electrons_per_atom": 2.0, "centre_eV": -3.58, "lower_mark_eV": -8.3, "upper_mark_eV": -0.9}}, "states_at_the_fermi_level_per_eV_per_atom": 0.32, "mean_states_per_eV_per_atom_in_ranges_from_the_fermi_level": {"−1.5 to 0 eV": 0.49, "−0.3 to 0 eV": 0.3, "0 to 0.3 eV": 0.35, "0 to 1.5 eV": 0.38}, "shares_at_the_fermi_level_percent": {"Ga 4p": 44, "Dy 5d": 20, "Co 3d": 18, "Ga 4s": 15, "the rest": 3}, "states_at_the_fermi_level_per_eV_per_atom_of_its_element": {"Dy 5d": 0.35, "Co 3d": 0.65, "Ga 4s": 0.066, "Ga 4p": 0.19}}, "structure": {"cell": {"a": 4.195, "c": 10.99}, "sites": [["Dy", "2g", 0, 0, 0.3057], ["Co", "1a", 0, 0, 0], ["Ga", "2e", 0, 0.5, 0.5], ["Ga", "2h", 0.5, 0.5, 0.3025], ["Ga", "4i", 0, 0.5, 0.1156]], "relaxed_in": "r²SCAN", "starting_structure": "a calculated one from the Materials Project"}, "ground_state": {"method": "r²SCAN", "program": "our DFT code", "energy_above_hull_meV_per_atom": 14, "magnetic_order_without_4f_moments": "none"}, "notes_on_the_results": {"notes": ["Within 1.5 eV of the Fermi level the density of states, per eV and atom and averaged over about 0.1 eV, is highest (0.89) at the lower end of that range. Within 1.5 eV of the Fermi level it is lowest (0.28) at −0.35 eV."]}, "run_times": {"this_property": ["Our DFT code, r²SCAN single point with density of states (11 atoms, 324 k-points, 1,536-point k-mesh for the density of states): 22 s on 16 vCPUs (AMD EPYC)."]}}